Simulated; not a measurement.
{"formula": "Cs2Pd3USe6", "space_group": "Fmmm", "property": "refractive index and optical absorption", "method": {"name": "r²SCAN+rVV10 by independent particles, moved to HSE06's gap, without excitons, local fields, phonons or spin–orbit coupling", "program": "dft", "known_error": "We have no test on magnets, and in our tests on 54 other crystals with direct gaps over 1.2 eV, it missed the refractive index measured below the gap by 3% on average."}, "notes": ["Spin–orbit coupling, which is left out, splits a partly filled f shell, and may change the gap and this spectrum markedly.", "The onsets share the error of HSE06's gap. We have no test on such magnets, and in our tests on four magnetic dioxides of actinides HSE06 missed the measured gap by 0.3 eV on average.", "Coordinates of k are in the reciprocal axes of the conventional cell.", "The remaining notes are on the crystal's structure and ground state.", "A partly filled 5f shell has several states in r²SCAN, and a calculation can end in one that is up to 0.1 eV per atom above the lowest, with another gap and another ranking of the magnetic orders.", "The ground state's moments on uranium are the spins alone, without the orbital moments that spin–orbit coupling brings. The real moments on uranium, and their order, may be quite different, or they may vanish.", "r²SCAN puts the filled 5f levels of uranium too high and the empty ones too low, so the real gap may be much wider than r²SCAN's.", "r²SCAN+rVV10 can choose the wrong magnetic order, or give one to a crystal that really has none."], "caution": "Some of these results are doubtful; see the notes after them.", "structure": {"cell": {"a": 10.11, "b": 15.603, "c": 17.588}, "sites": [["Cs", "8f", 0.25, 0.25, 0.25], ["Cs", "8h", 0, 0.1969, 0], ["Pd", "8g", 0.3285, 0, 0], ["Pd", "16n", 0.1642, 0, 0.1591], ["U", "8i", 0, 0, 0.3326], ["Se", "16m", 0, 0.1077, 0.2002], ["Se", "32p", 0.1904, 0.11, 0.4001]], "relaxed_in": "r²SCAN+rVV10", "starting_structure": "a measured one from the Crystallography Open Database"}, "values": {"refractive_index_at_long_wavelengths": 2.63, "electronic_permittivity": 6.89, "refractive_index_at_589_nm": 2.85, "refractive_index_at_589_nm_by_polarisation": {"along a": 2.98, "along b": 2.71, "along c": 2.87}, "birefringence_at_long_wavelengths": 0.22, "birefringence_at_589_nm": 0.265, "abbe_number": null, "onset_of_direct_absorption_at_1_per_μm_eV": 1.67, "onset_above_band_gap_eV": 0.09, "onset_of_direct_absorption_at_10_per_μm_eV": 2.71, "direct_absorption_at_589_nm_per_μm": 3.4, "efficiency_of_an_ideal_solar_cell_0.5_μm_thick_by_direct_absorption_percent": 25.2}, "ground_state": {"method": "r²SCAN+rVV10", "program": "dft", "energy_above_hull_meV_per_atom": 0, "magnetic_order": "ferromagnetic", "kind_of_order_is_decided_in_this_method": false}, "notes_on_the_results": {"notes": ["Every transition is moved up by 1.31 eV, which makes the least direct gap 1.67 eV, as in HSE06. The band gap in HSE06 is 1.58 eV, and without a phonon or the flip of a spin nothing is absorbed between the two.", "The transition across r²SCAN+rVV10's least direct gap, at a point near k = (0.3, 0, 0.76), is weak: its Kane energy 2|p|²/m is 0.03 eV, as a mean over polarisations (0.07 along a, 0.00 along b and 0.02 along c). The first transition at that point whose mean Kane energy is 1 eV or more lies 1.32 eV higher.", "Some polarisation reaches 1 per μm at 1.67 eV, and at 1.84 eV all of them do, a spread of 0.17 eV. By axis, it is first reached at 1.67 eV along a, 1.84 eV along b and 1.67 eV along c.", "Up to 9 eV, the mean ε₂, smoothed by 0.1 eV, has peaks of 1.9 at 1.8 eV, 7.7 at 3.9 eV, 8.4 at 4.5 eV and 5.8 at 7.0 eV.", "Light of 589 nm lies above the direct gap, so the index there is the real part of a complex one, which we haven't tested and which can change fast with the wavelength. The mean index rises by 0.4265 from 656 to 486 nm, for an Abbe number of 4.3, which doesn't count, since the crystal absorbs at or near those wavelengths.", "Sunlight (AM1.5G) offers 26.0 mA/cm² above the band gap of 1.58 eV, of which a film 500 nm thick on a mirror, with no reflection at its front, absorbs 21.3 by direct transitions. With only the radiative loss of a perfect absorber with that gap, a film's efficiency would be 25.2%. That is as uncertain as the absorption near the edge.", "The shift exceeds the gap that it corrects, so the strength of the absorption near the edge is uncertain. Where that absorption is strong, the index is uncertain too, even at long wavelengths. In a magnet one shift for all transitions is crude, and those within an ion's own shell, which colour many such crystals, are missing. With uranium, spin–orbit coupling could lower the edge by anything from almost nothing to about 1.2 eV, and no value from this spectrum is corrected for that. If p, d or f levels of uranium form a band edge, spin–orbit coupling mixes them, which can brighten a weak or forbidden transition, though not one that parity forbids, and can shrink the spread between polarisations. r²SCAN+rVV10 misplaces the f levels of uranium, so the transitions from or to them are unreliable.", "The remaining notes are on the crystal's structure and ground state.", "The magnetic order is undecided, since the lowest states are too close to rank with confidence.", "The gap depends on the order: in r²SCAN+rVV10 and on the same k-points, another state, with opposed spins and no net moment, has a gap that is 0.10 eV wider.", "The ground state's band edges weren't searched for again with spin–orbit coupling, so its gap with that may be too wide."]}, "run_times": {"this_property": ["HSE06 single point with band energies, 2 runs (24 atoms, 16 k-points, bands at 4 k-points, spin-polarised): 10 to 15 min each on 32 vCPUs (AMD EPYC).", "PBEsol+U single point, 3 runs (24 atoms, 4 k-points, spin-polarised): 36 s to 5.4 min each on 4 vCPUs (AMD EPYC), summing to 7.5 min.", "PBEsol+U search for the lowest filling of the orbitals (24 atoms, 4 k-points, spin-polarised, light settings): 19 min on 4 vCPUs (AMD EPYC).", "r²SCAN+rVV10 single point with independent-particle optics, 2 runs (24 atoms, 4×4×4 k-mesh, spin-polarised): 3.4 min (1 k-point for the optics, 85 empty bands) and 47 min (176 empty bands, k·p interpolation between the k-points) on 16 vCPUs (AMD EPYC).", "Together these used 29 vCPU-hours."]}}